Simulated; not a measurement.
{"film": "amorphous WO₃", "guest": "Zn", "charge": "+2", "method": "Plane-wave PAW DFT in our DFT code, at Γ, in fixed periodic cells with one added atom of the guest. Many starts were proposed by a learned potential, and r²SCAN found every structure here, with a cutoff of 330 eV, coarse grids and a held total spin. Energies are single points at those structures, with a free spin and the program's search for lower electronic states, in r²SCAN, r²SCAN+rVV10 and PBEsol at 570 eV, and in HSE06 and DD-PBE0 at 510 eV. (The cutoffs are smooth, and the program's warnings quote their upper ends, 10% higher.) Another method may prefer another site, spin or path than r²SCAN's. DD-PBE0 is PBE0 with 1/ε∞ of exact exchange, here 0.29. A full shell with a wide gap was tested for a magnetic state only in r²SCAN. There is no spin–orbit coupling, and no thermal or zero-point term. A cell's highest filled and lowest empty Kohn–Sham levels are given where they lie at the guest, shifted for its images, which can put them outside the gap.", "cells": "The film is modelled by 6 periodic cells, with no surface, which were chosen from 7 for a low energy and a wide gap. First the learned potential PET-MAD-S 1.6 quenched them from the melt at a median rate of about 70 K/ps, with springs to keep hot anions from pairing. r²SCAN, in an earlier build of our DFT code, then aged each by keeping whichever of over 100 local disturbances lowered it, and r²SCAN+rVV10 relaxed it to zero stress. The cells that are wide enough to use are open ones, with large voids and many terminal O. This record uses 2 of them.", "check_against_measurements": "This film and charge haven't been checked. In the method's main check, which it missed, singly charged ions' barriers in SiO₂ and As₂Se₃ were about a quarter too low. Six looser comparisons were from 56% too low to 31% too high, and four disputed or doubtful measurements were missed by factors of 2 to 9.", "known_errors": "Cells' barriers scatter by a median 21% of their mean. A missed chain leaves a barrier too high, and a missed site too low. Searched twice as hard from another seed, 11 barriers under 2.8 eV moved by a mean of 7% (37% at worst). Higher ones are usually too high: 11 moved by a mean of 12% (39% at worst), mostly downwards. The RPA, at r²SCAN's structures, differed from 113 full shells' barriers by a mean of 4%, and VASP's r²SCAN from 14 barriers by 1%. In cells four times as large, 9 barriers at charge +1 moved by a mean of 1.4%, and 3 other saddles weren't found again. Real films have rarer and deeper traps, and other defects, than a few small cells do.", "film_alone": {"atoms_in_a_cell": {"O": 81, "W": 27}, "density_g_per_cm3": 5.0, "gap_at_Γ_eV": {"r²SCAN": 2.71, "r²SCAN+rVV10": 2.71, "PBEsol": 2.35, "HSE06": 3.7, "DD-PBE0": 4.81}}, "definitions": "A cell's barrier is the highest top on the lowest chain of hops found that takes the guest from its lowest site to a site at least 10 Å away, and counts from the lowest site. The search, in r²SCAN, pulled the guest from the low sites in many directions, ran elastic bands between some of them, converged the saddles that mattered, and relaxed to both sides of each. The other methods were run only at the first site and r²SCAN's one or two highest tops, so they can miss their own highest. It's that atom's own barrier, with no field and no other defect. The charge is the whole cell's, and the barrier has no correction for its images. The film's strain energy is that of its atoms as they stand, with the guest taken away, over the untouched film. Its lasting change compares the last site with the first, each emptied and relaxed. Two of the film's atoms count as bonded up to 0.33 Å over their covalent radii's sum, unless both are Si, Ge, B or P and they share two or more N, O or C neighbours. A bond is listed as broken or made only if their distance also changes by over 0.5 Å, and a metal's contacts with metals, Si or Ge aren't listed.", "this_charge's_mean_energy_over_the_stablest_at_mid-gap_eV": {"r²SCAN": 0.0, "HSE06": 0.0}, "methods_spread_percent_of_r²SCAN's": 19, "methods_agree_on_the_cells'_order": true, "rates": {"about": "log₁₀ of the rate a second of such a move, from each method's mean barrier, with an assumed prefactor of 10¹³ a second, no field, and the film and the charge unchanged. An error of 0.2 eV is 1.5 powers of ten at 400 °C.", "100 °C": {"r²SCAN": -7.4, "r²SCAN+rVV10": -7.4, "PBEsol": -5.6, "HSE06": -9.3, "DD-PBE0": -9.6, "r²SCAN's_slowest_and_fastest_cells": [-10.9, -3.8]}, "400 °C": {"r²SCAN": 1.7, "r²SCAN+rVV10": 1.7, "PBEsol": 2.7, "HSE06": 0.6, "DD-PBE0": 0.5, "r²SCAN's_slowest_and_fastest_cells": [-0.3, 3.7]}}, "by_cell": {"cell 2": {"search": "7 paths that a learned potential proposed, 227 pulls and 6 bands met 220 sites and 45 converged saddles, in 18,183 force calls, of which the last 1,023 gained little or nothing.", "r²SCAN": {"lowest_site": {"film's_bonds_changed": {"broken": {"W–O": 9}, "made": {"W–O": 7}}, "neighbours_Å": "O 1.92, O 1.92, O 1.94, O 2.04", "guest's_Bader_charge_e": 1.46, "cell's_moment_μB": 0, "film's_strain_energy_eV": 1.79}, "highest_top": {"distance_from_the_lowest_site_Å": 6.0, "film's_bonds_changed_since_then": {"broken": {"W–O": 4}, "made": {"W–O": 3}}, "neighbours_Å": "O 1.90, O 1.96, O 1.98, O 2.31", "guest's_Bader_charge_e": 1.47, "cell's_moment_μB": 0, "film's_strain_energy_eV": 2.75, "atoms_within_3.6_Å_of_the_guest_xyz": "O 1.17 -0.25 1.48; O 0.39 1.49 -1.22; O -1.66 -1.02 0.37; O 0.13 -0.76 -2.18; O -1.92 1.78 1.55; W -0.09 1.15 -2.89; O -2.00 1.33 -2.03; O 0.73 -3.36 -0.06"}, "hops": [{"top_eV": 1.67, "neighbours_at_the_top_Å": "O 1.96, O 1.99, O 2.13, O 2.15", "next_site_eV": 1.38, "neighbours_there_Å": "O 1.86, O 1.90, O 1.92", "guest_moves_Å": 3.2, "film's_largest_move_Å": 1.8, "lesser_sites_passed": 3}, {"top_eV": 1.66, "neighbours_at_the_top_Å": "O 1.89, O 1.94, O 1.97", "next_site_eV": 1.41, "neighbours_there_Å": "O 1.91, O 1.96, O 2.00, O 2.07", "guest_moves_Å": 2.5, "film's_largest_move_Å": 2.3, "lesser_sites_passed": 3}, {"neighbours_at_the_top_Å": "O 1.90, O 1.96, O 1.98, O 2.31", "next_site_eV": 0.61, "neighbours_there_Å": "O 1.91, O 1.92, O 1.99, O 2.00", "guest_moves_Å": 3.2, "film's_largest_move_Å": 1.7, "lesser_sites_passed": 2}, {"top_eV": 1.64, "neighbours_at_the_top_Å": "O 1.92, O 1.93, O 1.93, O 2.15", "next_site_eV": 0.86, "neighbours_there_Å": "O 1.81, O 1.83, O 1.88", "guest_moves_Å": 2.2, "film's_largest_move_Å": 4.2, "lesser_sites_passed": 2}, {"top_eV": 1.71, "neighbours_at_the_top_Å": "O 1.86, O 1.96, O 1.96, O 2.48", "next_site_eV": 1.27, "neighbours_there_Å": "O 1.93, O 1.98, O 2.02, O 2.06", "guest_moves_Å": 2.4, "film's_largest_move_Å": 1.1}], "film's_bonds_changed_at_the_end": {"broken": {"W–O": 9}, "made": {"W–O": 7}}, "lasting_change_in_the_film_eV": -0.62}}}, "doubts": ["Some of these results are doubtful; see the notes after them."], "notes_on_the_results": {"doubts": ["The search in cell 2 was still finding lower chains or sites near its end."]}, "run_times": ["further relaxations at one charge, in r²SCAN at the searches' cutoff, in our DFT code, 2 runs (109 atoms): 2,491 to 17,140 s each on 8 vCPUs (AMD EPYC, Intel Xeon).", "a stretch of the search for hops, in r²SCAN at the searches' cutoff, in our DFT code, 11 runs (109 atoms): 5,564 to 8,323 s each on 16 vCPUs (AMD EPYC, AMD EPYC 9755, Intel Xeon, Intel Xeon 6975P-C).", "relaxations of the film with the guest taken out, in r²SCAN at the searches' cutoff, in our DFT code, 3 runs (108 atoms): 516 to 804 s each on 4 vCPUs (AMD EPYC 9755).", "single points in r²SCAN, with the search for lower states, in our DFT code, 9 runs (108 to 109 atoms): 250 to 936 s each on 8 vCPUs (AMD EPYC 9755, Intel Xeon 6975P-C).", "a stretch of the search for hops, in r²SCAN at the searches' cutoff, in our DFT code, 2 runs (109 atoms): 870 to 887 s each on one H100.", "bands that could complete a lower chain, in r²SCAN at the searches' cutoff, in our DFT code (109 atoms): 25 s on one H100.", "single points in r²SCAN, then r²SCAN+rVV10, then PBEsol, with the search for lower states, in our DFT code, 6 runs (109 atoms): 182 to 309 s each on 8 vCPUs (AMD EPYC 9755, Intel Xeon 6975P-C).", "single points in HSE06, then DD-PBE0, with the search for lower states, in our DFT code, 6 runs (109 atoms): 22 to 27 s each on one H100.", "searches for saddles and their ends with a learned potential, and not DFT, 2 runs (109 atoms): 736 to 889 s each on one shared H100.", "saddles from proposed paths, in r²SCAN at the searches' cutoff, in our DFT code (109 atoms): 16,885 s on 8 vCPUs (Intel Xeon)."]}